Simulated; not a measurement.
{"formula": "SrLa2YIr", "space_group": "P4/mmm", "property": "optical response and colour of a metal", "method": {"name": "r²SCAN", "program": "dft", "known_error": "In our tests on 21 metals, its reflectance near 633 nm missed the measured one by 4 percentage points in the median, but by 19 to 28 in copper, TiN and AuAl₂, and in an earlier test by 38 in VN."}, "notes": ["The spectrum is that of independent particles, without local fields or spin–orbit coupling. The free electrons' damping isn't calculated, but taken as 0.1 eV. The transitions between bands are smeared by 0.1 eV, and their lifetimes, which would smooth peaks and dips, are left out.", "A reflectance is a flat surface's at normal incidence, and the colour is that of its mirror reflection in daylight. They and ε are means over polarisations. The film is free-standing and has that mean ε, and the sunlight is AM1.5G. The sphere is far smaller than the wavelength, and a value for a range is a mean over photon energy. The dip is the lowest clear local minimum from 390 to 750 nm, and its place is only rough.", "r²SCAN misplaces the f levels of La, so the transitions from or to them are unreliable.", "The lowest plasmon is taken as the first energy at which ε₁ rises through zero with an ε₂ under 2, or under 5 if that zero is sharp. The strongest peak of energy loss can lie far higher. Over 8 eV ε₁ often grazes zero, so the plasmon can be many eV wide, and another zero could have counted. Its energy hasn't been tested against measurement."], "values": {"unscreened_plasma_energy_of_free_electrons_eV": 2.9, "least_unscreened_plasma_energy_over_polarisations_eV": 2.7, "polarisation_of_plasmon_and_onset": "none, as they are those of the mean ε", "lowest_plasmon_eV": 10.15, "interband_onset_eV": null, "reflectance_percent": {"450 nm": 48, "550 nm": 53, "633 nm": 48, "650 nm": 47}, "permittivity_at_633_nm": {"ε1": 1.8, "ε2": 15}, "dip_in_reflectance": {"wavelength_nm": 660, "reflectance_percent": 47}, "interband_ε2": {"0.5 eV": 53, "0.75 eV": 32, "1 eV": 24, "1.25 eV": 22, "1.5 eV": 18, "2 eV": 16, "3 eV": 9.1, "5 eV": 4.5}, "colour_CIELAB": {"L*": 77, "a*": -5, "b*": 3, "C*": 6}, "sunlight_absorbed_by_an_opaque_piece_percent": 45, "daylight_through_a_10_nm_film_percent": 28, "width_of_hyperbolic_range_eV": 0.0, "absorption_of_a_small_sphere_in_water_um2_per_um3": {"400 to 700 nm": 22, "700 to 1350 nm": 7.5}, "mean_interband_ε2_from_800_to_2500_nm": 27}, "structure": {"cell": {"a": 5.694, "c": 5.719}, "sites": [["Sr", "1a", 0, 0, 0], ["La", "2e", 0, 0.5, 0.5], ["Y", "1c", 0.5, 0.5, 0], ["Ir", "1d", 0.5, 0.5, 0.5]], "relaxed_in": "r²SCAN", "starting_structure": "a calculated one from the Alexandria database"}, "ground_state": {"method": "r²SCAN", "program": "dft", "energy_above_hull_meV_per_atom": 85, "magnetic_order": "none"}, "notes_on_the_results": {"notes": ["The free electrons' plasma energy is 2.90 eV (3.0 across c and 2.7 along c). The mean ε₁ first rises through zero at 1.78 eV, but with an ε₂ of 14 that is too damped to count as a plasmon. The lowest zero that is sharp, or has little loss, is the plasmon at 10.15 eV.", "The mean ε₂ of the transitions between bands is already over 1 at 0.3 eV, the lowest energy that is looked at, so no onset is given. A clear window, in which it stays under 1 just above the plasmon, is looked for only where the plasmon lies under 5 eV.", "At 633 nm, by axis, ε is 3.4 + 18i across c and −1.2 + 11i along c. Depending on the polarisation, it reflects 49% across c and 46% along c, a contrast of 3 points.", "The absorption of a small sphere of it in water has no strong, clear peak between 0.5 and 5 eV, but rises to 102 μm² per μm³ by 5 eV. The sphere's plasmon needs ε₁ near −3.5 and a small ε₂.", "From 1.64 eV to 2.15 eV, ε₁ is negative for one polarisation and positive for another, and that is the widest of several such stretches. But to count as hyperbolic it has to be larger in size than ε₂ in both, and no such range is 0.05 eV wide. Within that stretch it comes nearest at 1.86 eV, where ε is 2.9 + 16i across c and −1.9 + 11i along c."]}, "run_times": {"this_property": ["r²SCAN single point with independent-particle optics (5 atoms, 320 k-points, 80-point k-mesh for the optics, 120 bands, k·p interpolation between the k-points): 52 s on 4 vCPUs (AMD EPYC)."]}}